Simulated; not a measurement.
{"formula": "Ag2CdGeSe4", "space_group": "I-42m", "property": "Raman spectrum", "method": {"name": "harmonic modes at Γ, from force constants by displacements in r²SCAN+rVV10, and Born charges and Raman tensors by perturbation theory in r²SCAN, with Placzek's formula for a powder's areas at 532 nm and 300 K, off resonance", "program": "The DFT code, with our own scripts for the modes, their symmetries and their areas", "known_error": "In our tests on 40 insulators, half of 110 measured Raman lines were met within 1.4%, and nine in ten within 7%."}, "notes": ["Strongest means of largest area. Widths aren't calculated, and a narrow line may stand taller.", "Only a few kinds of bond are examined in naming a mode's motion, so it may also stretch others.", "Wavevectors q are in the reciprocal axes of the conventional cell.", "The remaining notes are on the crystal's structure and ground state.", "r²SCAN+rVV10 puts Cu's and Ag's filled d levels too high, so such a compound's gap is typically 0.6 to 1.1 eV too narrow, and can close."], "caution": "Some of these results are doubtful; see the notes after them.", "values": {"lines_allowed_by_symmetry": 14, "strongest_line_cm-1": null, "strongest_line_percent_of_area": null, "strongest_line_efficiency_1e-9_per_cm_per_sr": null, "total_efficiency_1e-9_per_cm_per_sr": null, "lines": [{"frequency_cm-1": 20, "symmetry": "E", "area_percent_of_strongest": null, "kinetic_energy_and_motion": "Ag 38%, Cd 30%, Se 29%"}, {"frequency_cm-1": 32, "symmetry": "B1", "area_percent_of_strongest": null, "kinetic_energy_and_motion": "Ag 76%, Se 24%"}, {"frequency_cm-1": 56, "symmetry": "E", "area_percent_of_strongest": null, "kinetic_energy_and_motion": "Ag 70%, Se 19%"}, {"frequency_cm-1": 63, "symmetry": "B2", "area_percent_of_strongest": null, "kinetic_energy_and_motion": "Cd 58%, Se 23%, Ge 16%"}, {"frequency_cm-1": 124, "symmetry": "E", "area_percent_of_strongest": null, "kinetic_energy_and_motion": "Ag 31%, Cd 31%, Se 27%"}, {"frequency_cm-1": 125, "symmetry": "B2", "area_percent_of_strongest": null, "kinetic_energy_and_motion": "Ag 66%, Se 23%"}, {"frequency_cm-1": 158, "symmetry": "E", "area_percent_of_strongest": null, "kinetic_energy_and_motion": "Se 68%, Ag 24%"}, {"frequency_cm-1": 169, "symmetry": "A1", "area_percent_of_strongest": null, "kinetic_energy_and_motion": "Se 100%"}, {"frequency_cm-1": 170, "symmetry": "E", "area_percent_of_strongest": null, "kinetic_energy_and_motion": "Se 71%, Cd 22%"}, {"frequency_cm-1": 184, "symmetry": "B2", "area_percent_of_strongest": null, "kinetic_energy_and_motion": "Se 74%, Cd 24%"}, {"frequency_cm-1": 189, "symmetry": "B1", "area_percent_of_strongest": null, "kinetic_energy_and_motion": "Se 76%, Ag 24%"}, {"frequency_cm-1": 200, "symmetry": "A1", "area_percent_of_strongest": null, "kinetic_energy_and_motion": "Se 100%"}, {"frequency_cm-1": 253, "symmetry": "E", "area_percent_of_strongest": null, "kinetic_energy_and_motion": "Ge 59%, Se 41%; stretches Ge–Se"}, {"frequency_cm-1": 272, "symmetry": "B2", "area_percent_of_strongest": null, "kinetic_energy_and_motion": "Ge 63%, Se 36%; stretches Ge–Se"}], "optical_modes_by_where_symmetry_allows_them": {"Raman": "2A1 + 2B1", "Raman and infrared": "4B2 + 6E", "neither Raman nor infrared": "A2"}, "mean_electronic_permittivity": null}, "structure": {"cell": {"a": 5.856, "c": 12.126}, "sites": [["Ag", "4d", 0, 0.5, 0.25], ["Cd", "2a", 0, 0, 0], ["Ge", "2b", 0, 0, 0.5], ["Se", "8i", 0.2286, 0.2286, 0.3812]], "relaxed_in": "r²SCAN+rVV10", "starting_structure": "a calculated one, made by putting other elements into a structure from the Materials Project or the Crystallography Open Database and relaxing it with the learned potential PET-OMat"}, "ground_state": {"method": "r²SCAN+rVV10", "program": "dft", "energy_above_hull_meV_per_atom": 21, "magnetic_order": "none"}, "notes_on_the_results": {"notes": ["In r²SCAN+rVV10 the crystal has almost no gap, so any laser would be in resonance.", "In r²SCAN+rVV10 the least direct gap is only 0.28 eV, under our limit of 0.3 eV, below which the response to a field may not be converged.", "In r²SCAN+rVV10 the least direct gap is only 0.28 eV, under our limit of 0.7 eV, below which a response of third order depends strongly on the gap, and may not be converged. So the lines' areas, the permittivity and any longitudinal frequency are unsettled, and nothing that rests on them counts as a value.", "Its lines under 50 cm⁻¹ aren't counted among the strongest, in the shares or in the efficiencies. They lie close to the laser's own line, and their areas go nearly as the inverse square of an unsure frequency. As calculated, and in percent of the strongest line above 50 cm⁻¹, those areas are 19 at 20 and 9 at 32 cm⁻¹.", "By the unsettled areas, the line of largest area above 50 cm⁻¹, at 200 cm⁻¹ and of symmetry A1, has an efficiency of 66644 × 10⁻⁹ per cm and steradian, and 75% of the area of all the transverse lines above 50 cm⁻¹. Together, they have 88768 × 10⁻⁹ per cm and steradian.", "In the vibration at 200 cm⁻¹, with the largest move of an atom taken as 0.1 Å, the first-order changes of length include +0.10 Å for Ge–Se (2.38 Å long), −0.04 Å for Ag–Se (2.62 Å long) and −0.03 Å for Cd–Se (2.67 Å long).", "With a least direct gap of only 0.28 eV in r²SCAN+rVV10, the Raman strengths are rough, and in our test a gap of 1.2 eV gave ZnO the wrong strongest line. They grow fast as a gap narrows, so any error in the gap shows in them, and a laser of 2.33 eV that is near the real gap, or above it, gives other strengths, by resonance.", "Polar modes are given at their transverse frequencies, with only the Raman area that is scattered within about 15 cm⁻¹ of those. Their longitudinal and oblique waves scatter at other frequencies, up to 283 cm⁻¹, and are left out of the lines, the total and the shares.", "Its harmonic spectrum, by frozen waves, has a mode of 12i cm⁻¹ at the zone-boundary point q = (0, 0, 1), so the crystal may distort at 0 K, and all of this is for the undistorted structure."]}, "run_times": {"this_property": ["r²SCAN+rVV10 finite-difference Γ-point phonons with their ground state, 2 runs (8 atoms): 77 s (200 k-points) and 6.2 min (800 k-points) on 16 vCPUs (AMD EPYC).", "r²SCAN DFPT permittivity and Born charges with their ground state (8 atoms, 200 k-points, further k-points of its own for the field's response): 43 s on 16 vCPUs (AMD EPYC).", "r²SCAN DFPT Raman tensors and χ⁽²⁾ with their ground state (8 atoms, 4×4×4 k-mesh, 8×8×8 k-mesh for the density and further k-points of its own for the field's response): 17 min on 16 vCPUs (AMD EPYC).", "Together these used 6.6 vCPU-hours."]}}